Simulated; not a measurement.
{"material": "amorphous In₂O₃", "defect": "Si in place of O", "method": "These results are calculated by density functional theory, in the hybrid HSE06 unless a key names another functional. The film is modelled by 6 periodic cells, with no surface, which were chosen from 8 for a low energy and a wide gap. First the learned potential PET-MAD-S 1.6 quenched them from the melt at about 60 K/ps, with springs to keep hot anions from pairing. r²SCAN then aged each by keeping whichever of over 100 local disturbances lowered it, and r²SCAN+rVV10 relaxed it to zero stress. Plain r²SCAN then relaxed its atoms once more. Each site is a random O atom of a cell. The film only relaxes about the defect, and isn't melted or annealed with it, so an impurity that was there during growth may be bonded otherwise. Our plane-wave PAW DFT code relaxed each charge at fixed volume and spin, first in r²SCAN (500 eV) from distorted starts and from the neighbouring charges' structures, and then in HSE06 (450 eV) from the best of those, at the k-point (¼, ¼, ¼), with Γ too for the band edges. Spin–orbit coupling and zero-point motion are left out. Charged cells have Kumagai and Oba's correction, and vertical levels that of Gake et al., both in our own code, with the film's dielectric constants from perturbation theory in r²SCAN, at Γ in one to three of its cells.", "known_error": "In our tests, mostly on vacancies, H and main-group guests in oxides and nitrides, a site's thermodynamic level in HSE06 moved by 0.05 eV in VASP at the same structures (root mean square), by 0.2 in a cell four times as large, and by 0.2 with 60% more starts, which moved a mean of six sites by 0.1. Most hardly moved, and a few by 1 eV or more. Those starts moved HSE06's vertical levels by 0.4 eV, and formation energies in both HSE06 and r²SCAN by 0.2, apart from two sites in Si₃N₄. Where we compared them, HSE06's gaps of such cells lay from about 1.5 eV under measured ones (SiO₂ and AlN) to about 1 over (Nb₂O₅), so whether a level near an edge is in a real film's gap isn't settled.", "check_against_measurements": "In HSE06, eleven vertical levels in amorphous oxides were 0.9 eV from measured absorption, photoemission and detrapping energies (root mean square), which misses our bar of 0.6, though an absorption also has the attraction that these leave out. The error in a change was 1.2 eV, against 2.1 for predicting none. HSE06's thermodynamic levels in two silicate glasses failed against redox potentials in melts: under 80% of pairs were in order, and changes were worse than predicting none. A melt compensates each charge and these cells don't, and the errors follow the defect's charge, by about 1 eV for each unit.", "warnings": [], "definitions": "A level is the Fermi level at which two relaxed charges are equal in energy, whatever barrier lies between them. A vertical level keeps the atoms of its first charge, and has no attraction between electron and hole. Each method's edges are its own highest filled and lowest empty levels of the same cell with nothing added. They can be tail states, and they and the film's own traps can lie on the miscoordinated atoms that a fast quench leaves. U is the level at which a charge gains an electron less that at which it loses one. It is given only at sites where every carrier is on or beside the defect, so its mean needn't be the difference of the mean levels. A carrier counts as spread if under about half of it lies in a sphere of 15 atoms' volume. So small a cell can't hold a shallow, hydrogen-like state. A state with no unpaired electron is spin-restricted. Each method has its own state of each charge, which is the lowest that it found, except that one with a spread carrier has to be 0.7 eV lower to count, and one with a carrier trapped elsewhere 0.5 eV. Charges that weren't tried can be lower, as the film itself can trap further carriers. A bond is any contact within 0.45 Å of the covalent radii's sum that no third atom bridges at over 80°. Formation energies have the Fermi level at the method's own valence edge, and exchange atoms with Si and O₂ molecules. They leave out what the glass itself gained, where undoing the defect shows a gain. An atom's spin or share is that in its Voronoi cell.", "charges_tried": ["+2", "+1", "0", "−1", "−2"], "site": "4 of 6", "place_angstrom": [8.24, 7.32, 6.39], "bonds_of_the_O_that_was_there_in_r2scan": "In at 2.10, In at 2.17, In at 2.19, In at 2.37 Å", "the_host_cells_atoms_by_number_of_bonds_in_r2scan": {"In": {"5": 16, "6": 25, "7": 1}, "O": {"3": 15, "4": 48}}, "structure_before_relaxing_made_from_the_r2scan_host": {"lattice_angstrom": [[11.065, -0.025, -0.082], [-0.024, 11.405, -0.085], [-0.082, -0.088, 11.053]], "positions_angstrom": {"In1": [8.84, 1.53, 5.08], "In2": [5.05, 3.74, 8.71], "In3": [10.46, 8.5, 9.75], "In4": [7.04, 4.01, 0.15], "In5": [0.55, 2.25, 2.66], "In6": [8.77, 4.31, 2.78], "In7": [9.03, 1.55, -0.04], "In8": [5.13, 9.48, 7.34], "In9": [0.95, 8.67, 1.76], "In10": [2.78, 7.56, 5.02], "In11": [10.3, 5.1, -0.12], "In12": [3.5, 0.3, 2.47], "In13": [4.04, 6.33, 2.35], "In14": [6.45, 11.08, 4.79], "In15": [0.79, 10.84, 4.86], "In16": [10.57, 0.5, 8.07], "In17": [8.68, 9.42, 6.64], "In18": [0.68, 5.56, 2.95], "In19": [6.05, 3.69, 5.42], "In20": [9.14, 5.66, 5.47], "In21": [1.12, 0.3, 11.08], "In22": [3.44, 1.23, 5.98], "In23": [7.94, 6.73, 8.48], "In24": [7.13, 9.77, 10.16], "In25": [9.36, 10.49, 2.14], "In26": [3.61, 3.4, 1.03], "In27": [8.83, 3.24, 8.22], "In28": [1.51, 9.59, 7.67], "In29": [0.26, 3.2, 5.63], "In30": [6.09, 9.17, 1.9], "In31": [4.16, 6.69, 7.74], "In32": [2.34, 1.89, 8.66], "In33": [6.37, 7.32, 4.93], "In34": [6.74, 1.19, 2.37], "In35": [3.03, 4.42, 5.59], "In36": [4.85, 0.81, 10.42], "In37": [8.91, 7.4, 1.44], "In38": [6.61, 1.07, 7.85], "In39": [2.28, 6.29, -0.33], "In40": [5.52, 6.6, 10.56], "In41": [0.46, 5.95, 7.73], "In42": [3.27, 9.35, 10.58], "O43": [2.46, 5.11, 1.43], "O44": [6.79, 9.26, 5.71], "O45": [5.92, 10.83, 8.83], "O46": [1.77, 0.32, 7.19], "O47": [2.2, 1.81, 1.49], "O48": [1.46, 8.16, 10.7], "O49": [3.85, 5.66, 9.51], "O50": [8.24, 0.14, 3.56], "O51": [5.25, 4.88, 1.05], "O52": [11.07, 9.81, 3.15], "O53": [3.38, 8.84, 8.47], "O54": [11.06, 6.64, 1.18], "O55": [1.44, 3.82, 3.94], "O56": [8.21, 5.45, 1.16], "O57": [10.47, 10.43, 6.42], "O58": [7.01, 3.02, 7.22], "O59": [6.63, 5.13, 9.47], "O60": [3.58, 2.87, 10.08], "O61": [9.71, 6.15, 3.46], "O62": [7.8, 11.31, 0.62], "O63": [2.48, 11.9, 4.15], "O64": [3.86, 5.81, 4.33], "O65": [0.76, 5.15, 9.63], "O66": [1.99, 7.34, 3.07], "O67": [10.56, 0.79, 1.21], "O68": [7.02, 8.07, 0.27], "O69": [0.31, 10.41, 9.38], "O70": [11.19, 5.28, 5.73], "O71": [10.65, 3.9, 1.74], "O72": [10.04, 2.18, 6.87], "O73": [2.97, 0.06, 9.98], "O74": [0.15, 7.96, 7.95], "O75": [4.93, 11.21, 6.18], "O76": [8.68, 1.02, 8.98], "O77": [7.92, 2.69, 1.58], "O78": [5.33, 7.76, 3.17], "O79": [5.12, 10.16, 11.28], "O80": [4.01, 7.57, 0.57], "O81": [4.88, 1.68, 1.44], "O82": [0.49, 1.75, 9.63], "O83": [9.27, 5.19, 7.66], "O84": [5.41, 10.93, 2.96], "O85": [4.22, 2.85, 4.88], "O86": [8.98, 3.46, 10.27], "O87": [7.91, 0.17, 6.43], "O88": [4.85, 4.81, 6.9], "O89": [4.44, 1.85, 7.85], "O90": [9.27, 6.75, 10.09], "O91": [8.03, 8.84, 2.69], "O92": [10.06, 9.13, 0.68], "O93": [2.37, 6.24, 6.73], "O94": [9.25, 3.55, 4.64], "O95": [10.9, 1.33, 4.36], "O96": [4.63, 7.86, 6.05], "O97": [5.95, 7.7, 8.6], "O98": [6.3, 2.27, 9.95], "O99": [6.77, 1.96, 4.41], "O100": [7.1, 5.35, 4.65], "O101": [8.53, 9.07, 8.74], "O102": [2.01, 3.03, 6.82], "O103": [2.29, 10.34, 1.26], "O104": [1.96, 9.29, 5.66], "Si105": [8.24, 7.32, 6.39]}}, "gap_in_hse06_ev": 2.11, "gap_in_r2scan_ev": 1.12, "levels": [{"charges": "+2/+1", "above_valence_edge_in_hse06_ev": null, "below_conduction_edge_in_hse06_ev": null, "notes_on_hse06": ["Here there is no value, as a carrier is spread over the cell at charge +1."]}, {"charges": "+1/0", "above_valence_edge_in_hse06_ev": null, "below_conduction_edge_in_hse06_ev": null, "notes_on_hse06": ["Here there is no value, as a carrier is spread over the cell at charge +1 and 0."]}, {"charges": "0/−1", "above_valence_edge_in_hse06_ev": null, "below_conduction_edge_in_hse06_ev": null, "notes_on_hse06": ["Here there is no value, as a carrier is spread over the cell at charge 0 and −1."]}, {"charges": "−1/−2", "above_valence_edge_in_hse06_ev": null, "below_conduction_edge_in_hse06_ev": null, "notes_on_hse06": ["Here there is no value, as a carrier is spread over the cell at charge −1 and −2."]}], "states_in_hse06": [{"charge": "+2", "unpaired_electrons": 0, "carriers": "some trapped elsewhere in the film", "lowest_of_the_charges_tried_at_fermi_levels": "throughout the gap", "correction_included_in_hse06_ev": 1.05, "bonds_of_the_added_Si": "O at 1.62, O at 1.63, O at 1.64, O at 1.69 Å", "new_bonds_between_anions": ["O52–Si105 at 1.69 Å", "O57–Si105 at 1.63 Å", "O61–Si105 at 1.62 Å", "O91–Si105 at 1.63 Å"], "shortest_new_or_shortened_unbridged_contacts_between_the_films_cations": ["In14–In30 at 2.81 Å", "In17–In20 at 2.91 Å"], "trapped_pairs": [{"what": "a pair of electrons", "mainly_on": [{"atom": "In20", "share": 0.15, "from_the_added_atom_angstrom": 3.3, "bonds": "O at 2.14, O at 2.18, O at 2.23, O at 2.35, In at 2.91 Å"}]}, {"what": "a pair of electrons", "mainly_on": [{"atom": "In30", "share": 0.14, "from_the_added_atom_angstrom": 5.2, "bonds": "O at 2.09, O at 2.14, O at 2.15, O at 2.40, In at 2.81 Å"}, {"atom": "In14", "share": 0.12, "from_the_added_atom_angstrom": 4.2, "bonds": "O at 2.13, O at 2.17, O at 2.18, O at 2.23, In at 2.81 Å"}, {"atom": "In20", "share": 0.1, "from_the_added_atom_angstrom": 3.3, "bonds": "O at 2.14, O at 2.18, O at 2.23, O at 2.35, In at 2.91 Å"}]}], "other_minima": [{"uncorrected_energy_over_this_in_hse06_ev": -0.14, "unpaired_electrons": 0, "carriers": "some spread over the cell"}, {"uncorrected_energy_over_this_in_hse06_ev": 0.09, "unpaired_electrons": 0, "carriers": "some spread over the cell"}], "unpaired_electrons_tried_in_either_method": [0, 2], "starts": {"HSE06": 4, "r²SCAN": 17}, "largest_force_ev_per_angstrom": 0.019, "relaxed_positions_of_atoms_that_moved_over_0.15_angstrom": {"In1": [8.95, 1.11, 5.18], "In2": [5.22, 3.35, 8.54], "In6": [8.55, 4.21, 3.05], "In7": [8.88, 1.66, 0.01], "In8": [5.26, 9.34, 7.42], "In9": [1.22, 8.58, 1.73], "In10": [2.55, 7.56, 5.02], "In11": [10.23, 5.01, 0.06], "In12": [3.56, 0.34, 2.28], "In13": [4.07, 6.13, 2.37], "In14": [6.48, 10.1, 4.28], "In15": [1.02, 11.08, 4.94], "In16": [10.38, 0.46, 8.14], "In17": [8.85, 8.92, 6.57], "In18": [0.6, 5.56, 3.08], "In19": [6.47, 3.8, 5.63], "In20": [9.21, 6.14, 5.76], "In22": [4.32, 1.03, 5.48], "In23": [7.73, 6.7, 8.71], "In24": [7.65, 9.94, 10.24], "In25": [9.38, 10.66, 2.0], "In26": [3.55, 3.38, 0.76], "In27": [8.88, 3.62, 8.02], "In29": [0.18, 3.35, 5.73], "In30": [5.71, 9.02, 1.8], "In31": [4.15, 6.53, 7.61], "In32": [2.32, 1.78, 8.36], "In33": [5.96, 6.97, 4.77], "In34": [6.7, 1.35, 2.55], "In35": [3.24, 4.19, 5.49], "In37": [8.75, 7.45, 1.2], "In38": [7.01, 0.61, 7.86], "In39": [2.23, 6.3, -0.18], "In40": [5.3, 6.63, 10.52], "In41": [0.89, 5.84, 7.97], "O44": [6.93, 8.63, 5.76], "O45": [6.0, 10.68, 9.05], "O46": [1.13, 0.19, 7.09], "O49": [3.57, 5.9, 9.45], "O50": [8.16, -0.08, 3.66], "O51": [5.11, 4.89, 0.91], "O52": [11.2, 9.75, 2.98], "O54": [10.94, 6.77, 1.43], "O55": [1.53, 3.91, 4.08], "O56": [8.29, 5.42, 1.34], "O57": [10.29, 9.68, 5.23], "O58": [7.05, 2.62, 7.32], "O59": [6.48, 5.14, 9.61], "O60": [3.62, 2.8, 9.82], "O61": [11.23, 7.31, 4.3], "O62": [7.69, 11.44, 0.85], "O63": [2.64, 12.03, 4.1], "O64": [4.07, 5.81, 4.42], "O65": [0.7, 5.14, 9.89], "O66": [2.39, 7.38, 2.95], "O68": [6.93, 8.23, 0.22], "O70": [10.44, 4.79, 7.03], "O72": [9.84, 2.16, 6.82], "O74": [0.36, 7.85, 7.98], "O75": [5.73, 11.02, 6.18], "O76": [8.64, 0.39, 9.37], "O78": [5.82, 7.16, 2.74], "O79": [4.67, 10.46, 11.71], "O80": [4.03, 7.78, 0.63], "O81": [4.89, 1.83, 1.36], "O82": [0.51, 1.73, 9.48], "O83": [7.87, 5.26, 7.23], "O84": [5.25, 11.74, 3.55], "O85": [4.76, 2.94, 4.8], "O86": [8.95, 3.47, 10.1], "O87": [8.65, -0.27, 6.78], "O88": [4.91, 4.68, 6.96], "O89": [4.27, 1.61, 7.51], "O91": [9.0, 8.45, 3.11], "O92": [9.53, 9.3, 0.38], "O93": [2.33, 6.07, 6.53], "O94": [10.05, 4.73, 4.39], "O96": [4.46, 7.89, 6.02], "O97": [5.82, 7.57, 8.54], "O99": [7.71, 2.59, 4.28], "O100": [7.33, 5.39, 4.57], "O101": [8.53, 8.76, 8.65], "O102": [1.93, 3.23, 6.84], "O103": [2.09, 10.44, 1.17], "O104": [2.08, 9.43, 5.67], "Si105": [10.38, 8.65, 3.96]}}, {"charge": "+1", "unpaired_electrons": 1, "carriers": "some spread over the cell", "bonds_of_the_added_Si": "O at 1.63, O at 1.63, O at 1.63, O at 1.69 Å", "new_bonds_between_anions": ["O52–Si105 at 1.69 Å", "O57–Si105 at 1.63 Å", "O61–Si105 at 1.63 Å", "O91–Si105 at 1.63 Å"], "shortest_new_or_shortened_unbridged_contacts_between_the_films_cations": ["In14–In30 at 2.80 Å", "In17–In20 at 2.88 Å"], "atoms_with_most_spin": [{"atom": "In20", "spin": 0.03, "from_the_added_atom_angstrom": 3.3, "bonds": "O at 2.14, O at 2.17, O at 2.23, O at 2.34, In at 2.88 Å"}], "other_minima": [{"uncorrected_energy_over_this_in_hse06_ev": 0.54, "unpaired_electrons": 1}], "unpaired_electrons_tried_in_either_method": [1, 3], "starts": {"HSE06": 5, "r²SCAN": 17}, "largest_force_ev_per_angstrom": 0.009, "relaxed_positions_of_atoms_that_moved_over_0.15_angstrom": {"In1": [8.94, 1.1, 5.18], "In2": [5.22, 3.36, 8.55], "In6": [8.53, 4.2, 3.07], "In7": [8.88, 1.66, 0.01], "In8": [5.27, 9.35, 7.42], "In9": [1.28, 8.6, 1.76], "In10": [2.58, 7.59, 5.01], "In11": [10.24, 5.0, 0.07], "In12": [3.56, 0.36, 2.28], "In13": [4.1, 6.18, 2.37], "In14": [6.46, 10.09, 4.27], "In15": [1.03, 11.07, 4.96], "In16": [10.38, 0.46, 8.14], "In17": [8.87, 8.89, 6.56], "In18": [0.55, 5.5, 3.08], "In19": [6.45, 3.79, 5.64], "In20": [9.19, 6.14, 5.78], "In22": [4.31, 1.04, 5.48], "In23": [7.75, 6.7, 8.73], "In24": [7.65, 9.94, 10.25], "In25": [9.4, 10.66, 2.0], "In26": [3.54, 3.41, 0.78], "In27": [8.87, 3.61, 8.03], "In29": [0.17, 3.34, 5.75], "In30": [5.69, 9.0, 1.81], "In31": [4.15, 6.55, 7.61], "In32": [2.32, 1.8, 8.37], "In33": [5.98, 6.97, 4.76], "In34": [6.7, 1.33, 2.55], "In35": [3.23, 4.22, 5.5], "In37": [8.76, 7.44, 1.22], "In38": [7.02, 0.6, 7.85], "In39": [2.21, 6.31, -0.17], "In40": [5.31, 6.63, 10.51], "In41": [0.91, 5.82, 7.97], "O44": [6.95, 8.64, 5.76], "O45": [6.0, 10.68, 9.05], "O46": [1.13, 0.2, 7.11], "O49": [3.56, 5.91, 9.46], "O50": [8.17, -0.11, 3.66], "O51": [5.1, 4.91, 0.91], "O52": [11.19, 9.75, 2.97], "O54": [11.0, 6.76, 1.44], "O55": [1.52, 3.89, 4.1], "O56": [8.31, 5.41, 1.35], "O57": [10.34, 9.62, 5.25], "O58": [7.04, 2.62, 7.33], "O59": [6.48, 5.15, 9.62], "O60": [3.61, 2.82, 9.84], "O61": [11.38, 7.32, 4.23], "O62": [7.7, 11.45, 0.86], "O63": [2.63, 12.04, 4.1], "O64": [4.06, 5.82, 4.41], "O65": [0.72, 5.12, 9.9], "O66": [2.68, 7.7, 2.95], "O68": [6.95, 8.23, 0.23], "O70": [10.44, 4.78, 7.04], "O72": [9.83, 2.16, 6.83], "O74": [0.38, 7.84, 8.01], "O75": [5.73, 11.02, 6.18], "O76": [8.64, 0.39, 9.38], "O78": [5.91, 7.12, 2.72], "O79": [4.68, 10.49, 11.72], "O80": [4.08, 7.81, 0.61], "O81": [4.9, 1.85, 1.37], "O82": [0.5, 1.74, 9.48], "O83": [7.86, 5.27, 7.25], "O84": [5.24, 11.76, 3.56], "O85": [4.73, 2.95, 4.8], "O86": [8.95, 3.47, 10.11], "O87": [8.67, -0.29, 6.78], "O88": [4.91, 4.68, 6.97], "O89": [4.25, 1.62, 7.51], "O91": [9.05, 8.35, 3.15], "O92": [9.53, 9.3, 0.4], "O93": [2.34, 6.1, 6.52], "O94": [10.04, 4.74, 4.39], "O97": [5.83, 7.57, 8.54], "O99": [7.69, 2.57, 4.29], "O100": [7.33, 5.37, 4.59], "O101": [8.54, 8.75, 8.66], "O102": [1.91, 3.29, 6.89], "O103": [2.1, 10.47, 1.16], "O104": [2.12, 9.46, 5.71], "Si105": [10.43, 8.62, 3.96]}}, {"charge": "0", "unpaired_electrons": 0, "carriers": "some spread over the cell", "bonds_of_the_added_Si": "O at 1.62, O at 1.63, O at 1.63, O at 1.69 Å", "new_bonds_between_anions": ["O52–Si105 at 1.69 Å", "O57–Si105 at 1.63 Å", "O61–Si105 at 1.63 Å", "O91–Si105 at 1.62 Å"], "shortest_new_or_shortened_unbridged_contacts_between_the_films_cations": ["In14–In30 at 2.79 Å", "In17–In20 at 2.86 Å"], "other_minima": [{"uncorrected_energy_over_this_in_hse06_ev": 0.11, "unpaired_electrons": 0}, {"uncorrected_energy_over_this_in_hse06_ev": 0.67, "unpaired_electrons": 0}], "unpaired_electrons_tried_in_either_method": [0, 2], "starts": {"HSE06": 4, "r²SCAN": 27}, "largest_force_ev_per_angstrom": 0.015, "relaxed_positions_of_atoms_that_moved_over_0.15_angstrom": {"In1": [8.94, 1.09, 5.18], "In2": [5.22, 3.35, 8.55], "In6": [8.53, 4.19, 3.07], "In7": [8.89, 1.65, 0.01], "In8": [5.28, 9.34, 7.42], "In9": [1.3, 8.59, 1.77], "In10": [2.59, 7.59, 5.0], "In11": [10.24, 4.98, 0.07], "In12": [3.56, 0.35, 2.28], "In13": [4.1, 6.18, 2.37], "In14": [6.45, 10.08, 4.27], "In15": [1.03, 11.06, 4.97], "In16": [10.39, 0.45, 8.15], "In17": [8.88, 8.87, 6.56], "In18": [0.56, 5.48, 3.08], "In19": [6.45, 3.78, 5.64], "In20": [9.19, 6.13, 5.79], "In22": [4.31, 1.03, 5.48], "In23": [7.76, 6.68, 8.73], "In24": [7.65, 9.92, 10.25], "In25": [9.41, 10.66, 2.0], "In26": [3.54, 3.41, 0.79], "In27": [8.87, 3.6, 8.03], "In29": [0.17, 3.33, 5.76], "In30": [5.68, 8.99, 1.82], "In31": [4.16, 6.55, 7.62], "In32": [2.32, 1.8, 8.37], "In33": [5.99, 6.97, 4.76], "In34": [6.71, 1.32, 2.54], "In35": [3.22, 4.22, 5.51], "In37": [8.76, 7.43, 1.23], "In38": [7.03, 0.59, 7.85], "In39": [2.21, 6.3, -0.17], "In40": [5.32, 6.62, 10.51], "In41": [0.93, 5.77, 7.97], "O44": [6.95, 8.63, 5.75], "O45": [6.0, 10.67, 9.05], "O46": [1.14, 0.2, 7.11], "O49": [3.56, 5.9, 9.46], "O50": [8.17, -0.12, 3.66], "O51": [5.1, 4.9, 0.91], "O52": [11.2, 9.74, 2.97], "O54": [11.02, 6.75, 1.44], "O55": [1.52, 3.87, 4.11], "O56": [8.32, 5.4, 1.35], "O57": [10.36, 9.59, 5.25], "O58": [7.03, 2.61, 7.33], "O59": [6.49, 5.14, 9.63], "O60": [3.62, 2.81, 9.85], "O61": [11.42, 7.32, 4.21], "O62": [7.7, 11.43, 0.86], "O63": [2.63, 12.03, 4.1], "O64": [4.06, 5.82, 4.41], "O65": [0.72, 5.09, 9.9], "O66": [2.75, 7.77, 2.95], "O68": [6.95, 8.22, 0.24], "O70": [10.43, 4.78, 7.05], "O72": [9.83, 2.15, 6.83], "O74": [0.41, 7.81, 8.03], "O75": [5.73, 11.01, 6.18], "O76": [8.64, 0.37, 9.38], "O78": [5.93, 7.09, 2.72], "O79": [4.69, 10.48, 11.72], "O80": [4.09, 7.81, 0.6], "O81": [4.9, 1.84, 1.37], "O83": [7.85, 5.25, 7.25], "O84": [5.24, 11.76, 3.56], "O85": [4.72, 2.95, 4.8], "O86": [8.95, 3.46, 10.11], "O87": [8.68, -0.31, 6.78], "O88": [4.91, 4.68, 6.97], "O89": [4.24, 1.63, 7.5], "O90": [9.3, 6.62, 10.17], "O91": [9.06, 8.32, 3.17], "O92": [9.53, 9.29, 0.4], "O93": [2.35, 6.1, 6.52], "O94": [10.04, 4.74, 4.39], "O97": [5.84, 7.56, 8.55], "O99": [7.69, 2.56, 4.29], "O100": [7.33, 5.36, 4.59], "O101": [8.55, 8.74, 8.66], "O102": [1.9, 3.33, 6.92], "O103": [2.1, 10.46, 1.16], "O104": [2.13, 9.45, 5.72], "Si105": [10.45, 8.6, 3.96]}}, {"charge": "−1", "unpaired_electrons": 1, "carriers": "some spread over the cell", "bonds_of_the_added_Si": "O at 1.62, O at 1.63, O at 1.63, O at 1.69 Å", "new_bonds_between_anions": ["O52–Si105 at 1.69 Å", "O57–Si105 at 1.63 Å", "O61–Si105 at 1.63 Å", "O91–Si105 at 1.62 Å"], "shortest_new_or_shortened_unbridged_contacts_between_the_films_cations": ["In14–In30 at 2.78 Å", "In17–In20 at 2.86 Å"], "atoms_with_most_spin": [{"atom": "In23", "spin": 0.03, "from_the_added_atom_angstrom": 5.8, "bonds": "O at 2.07, O at 2.12, O at 2.12, O at 2.20, O at 2.21 Å"}], "other_minima": [{"uncorrected_energy_over_this_in_hse06_ev": 0.09, "unpaired_electrons": 1}, {"uncorrected_energy_over_this_in_hse06_ev": 0.63, "unpaired_electrons": 1}], "unpaired_electrons_tried_in_either_method": [1], "starts": {"HSE06": 5, "r²SCAN": 28}, "largest_force_ev_per_angstrom": 0.022, "relaxed_positions_of_atoms_that_moved_over_0.15_angstrom": {"In1": [8.94, 1.09, 5.18], "In2": [5.24, 3.35, 8.55], "In6": [8.55, 4.19, 3.07], "In7": [8.88, 1.66, 0.0], "In8": [5.27, 9.35, 7.42], "In9": [1.29, 8.59, 1.76], "In10": [2.6, 7.61, 4.98], "In11": [10.26, 4.98, 0.06], "In12": [3.56, 0.35, 2.27], "In14": [6.45, 10.09, 4.25], "In15": [1.04, 11.07, 4.96], "In16": [10.39, 0.45, 8.14], "In17": [8.87, 8.87, 6.55], "In18": [0.58, 5.47, 3.08], "In19": [6.46, 3.79, 5.64], "In20": [9.21, 6.13, 5.78], "In22": [4.31, 1.04, 5.47], "In23": [7.77, 6.68, 8.71], "In24": [7.66, 9.92, 10.24], "In25": [9.41, 10.67, 1.99], "In26": [3.55, 3.41, 0.78], "In27": [8.87, 3.6, 8.03], "In29": [0.18, 3.33, 5.75], "In30": [5.71, 9.0, 1.81], "In31": [4.17, 6.55, 7.6], "In32": [2.32, 1.8, 8.37], "In33": [6.0, 6.97, 4.74], "In34": [6.72, 1.33, 2.54], "In35": [3.23, 4.22, 5.5], "In37": [8.77, 7.44, 1.22], "In38": [7.04, 0.58, 7.84], "In39": [2.23, 6.31, -0.18], "In40": [5.33, 6.63, 10.48], "In41": [0.96, 5.74, 7.96], "O44": [6.97, 8.63, 5.72], "O45": [6.0, 10.68, 9.06], "O46": [1.15, 0.2, 7.11], "O49": [3.57, 5.9, 9.44], "O50": [8.16, -0.12, 3.66], "O51": [5.1, 4.91, 0.9], "O52": [11.19, 9.74, 2.97], "O54": [11.03, 6.75, 1.43], "O55": [1.54, 3.87, 4.11], "O56": [8.32, 5.4, 1.35], "O57": [10.37, 9.57, 5.26], "O58": [7.04, 2.6, 7.33], "O59": [6.49, 5.13, 9.6], "O60": [3.62, 2.82, 9.84], "O61": [11.45, 7.32, 4.2], "O62": [7.7, 11.44, 0.85], "O63": [2.63, 12.05, 4.09], "O64": [4.08, 5.83, 4.4], "O65": [0.75, 5.09, 9.9], "O66": [2.77, 7.79, 2.93], "O68": [6.96, 8.22, 0.22], "O70": [10.44, 4.78, 7.05], "O72": [9.84, 2.15, 6.83], "O74": [0.43, 7.79, 8.03], "O75": [5.74, 11.02, 6.16], "O76": [8.65, 0.37, 9.37], "O78": [5.94, 7.09, 2.7], "O79": [4.68, 10.48, 11.73], "O80": [4.1, 7.8, 0.58], "O81": [4.91, 1.84, 1.36], "O82": [0.51, 1.73, 9.47], "O83": [7.85, 5.24, 7.22], "O84": [5.24, 11.77, 3.55], "O85": [4.74, 2.96, 4.8], "O86": [8.96, 3.47, 10.1], "O87": [8.7, -0.31, 6.77], "O88": [4.91, 4.68, 6.96], "O89": [4.24, 1.64, 7.49], "O90": [9.31, 6.61, 10.16], "O91": [9.07, 8.29, 3.18], "O92": [9.55, 9.29, 0.4], "O93": [2.37, 6.11, 6.5], "O94": [10.06, 4.74, 4.39], "O97": [5.85, 7.57, 8.53], "O99": [7.7, 2.56, 4.29], "O100": [7.35, 5.36, 4.57], "O101": [8.57, 8.74, 8.65], "O102": [1.89, 3.36, 6.94], "O103": [2.1, 10.47, 1.16], "O104": [2.14, 9.46, 5.71], "Si105": [10.46, 8.59, 3.96]}}, {"charge": "−2", "unpaired_electrons": 0, "carriers": "some spread over the cell", "bonds_of_the_added_Si": "O at 1.62, O at 1.63, O at 1.63, O at 1.69 Å", "new_bonds_between_anions": ["O52–Si105 at 1.69 Å", "O57–Si105 at 1.63 Å", "O61–Si105 at 1.63 Å", "O91–Si105 at 1.62 Å"], "shortest_new_or_shortened_unbridged_contacts_between_the_films_cations": ["In14–In30 at 2.77 Å", "In17–In20 at 2.85 Å"], "other_minima": [{"uncorrected_energy_over_this_in_hse06_ev": 0.06, "unpaired_electrons": 0}, {"uncorrected_energy_over_this_in_hse06_ev": 0.59, "unpaired_electrons": 0}], "unpaired_electrons_tried_in_either_method": [0], "starts": {"HSE06": 3, "r²SCAN": 13}, "largest_force_ev_per_angstrom": 0.035, "relaxed_positions_of_atoms_that_moved_over_0.15_angstrom": {"In1": [8.93, 1.09, 5.19], "In2": [5.24, 3.35, 8.56], "In3": [10.51, 8.36, 9.71], "In6": [8.55, 4.19, 3.08], "In7": [8.86, 1.67, 0.0], "In8": [5.25, 9.37, 7.43], "In9": [1.27, 8.59, 1.78], "In10": [2.61, 7.62, 4.98], "In11": [10.26, 4.99, 0.07], "In12": [3.55, 0.35, 2.28], "In14": [6.42, 10.09, 4.26], "In15": [1.03, 11.07, 4.97], "In16": [10.39, 0.44, 8.14], "In17": [8.86, 8.86, 6.56], "In18": [0.59, 5.47, 3.09], "In19": [6.47, 3.8, 5.65], "In20": [9.21, 6.14, 5.79], "In21": [1.07, 0.39, 10.97], "In22": [4.3, 1.04, 5.48], "In23": [7.77, 6.67, 8.69], "In24": [7.66, 9.92, 10.25], "In25": [9.4, 10.69, 2.0], "In26": [3.55, 3.42, 0.79], "In27": [8.86, 3.6, 8.04], "In29": [0.17, 3.33, 5.76], "In30": [5.73, 9.01, 1.81], "In31": [4.18, 6.55, 7.59], "In32": [2.32, 1.81, 8.38], "In33": [6.0, 6.97, 4.73], "In34": [6.71, 1.33, 2.55], "In35": [3.23, 4.23, 5.5], "In37": [8.76, 7.44, 1.24], "In38": [7.04, 0.57, 7.84], "In39": [2.23, 6.32, -0.18], "In40": [5.33, 6.64, 10.47], "In41": [0.99, 5.7, 7.96], "O44": [6.97, 8.63, 5.71], "O45": [5.98, 10.68, 9.08], "O46": [1.15, 0.21, 7.12], "O49": [3.56, 5.9, 9.43], "O50": [8.15, -0.12, 3.67], "O51": [5.1, 4.91, 0.9], "O52": [11.16, 9.72, 2.99], "O54": [11.03, 6.74, 1.44], "O55": [1.55, 3.86, 4.12], "O56": [8.32, 5.41, 1.36], "O57": [10.38, 9.54, 5.29], "O58": [7.03, 2.6, 7.34], "O59": [6.48, 5.12, 9.59], "O60": [3.62, 2.82, 9.85], "O61": [11.48, 7.31, 4.21], "O62": [7.68, 11.46, 0.86], "O63": [2.61, 12.06, 4.09], "O64": [4.08, 5.84, 4.39], "O65": [0.76, 5.08, 9.92], "O66": [2.79, 7.83, 2.93], "O68": [6.95, 8.21, 0.22], "O70": [10.43, 4.78, 7.07], "O72": [9.83, 2.15, 6.85], "O74": [0.46, 7.75, 8.05], "O75": [5.74, 11.03, 6.17], "O76": [8.65, 0.38, 9.37], "O78": [5.94, 7.1, 2.69], "O79": [4.66, 10.48, 11.75], "O80": [4.08, 7.8, 0.57], "O81": [4.9, 1.85, 1.37], "O82": [0.5, 1.73, 9.48], "O83": [7.83, 5.22, 7.2], "O84": [5.23, 11.77, 3.55], "O85": [4.75, 2.96, 4.8], "O86": [8.97, 3.48, 10.11], "O87": [8.7, -0.32, 6.77], "O88": [4.9, 4.68, 6.96], "O89": [4.23, 1.65, 7.5], "O90": [9.31, 6.61, 10.17], "O91": [9.06, 8.21, 3.24], "O92": [9.54, 9.29, 0.41], "O93": [2.37, 6.11, 6.49], "O94": [10.06, 4.74, 4.4], "O97": [5.85, 7.58, 8.52], "O99": [7.69, 2.57, 4.3], "O100": [7.35, 5.36, 4.55], "O101": [8.58, 8.75, 8.66], "O102": [1.88, 3.41, 6.98], "O103": [2.07, 10.47, 1.17], "O104": [2.15, 9.47, 5.72], "Si105": [10.45, 8.56, 3.99]}}]}